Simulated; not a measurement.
{"formula": "TlU3O9", "space_group": "Cmmm", "property": "altermagnetism and spin splitting", "method": {"name": "r²SCAN+U (U = 1 eV on uranium)", "program": "dft", "known_error": "Its classing of a given order agreed with a second analysis for all 137 antiferromagnets in our tests, so it is as sure as the calculated order and structure."}, "notes": ["The values leave out spin–orbit coupling.", "The remaining notes are on the crystal's structure and ground state.", "The moments on uranium are the spins alone, without the orbital moment, which opposes the spin and is usually as large or larger. The real moments on uranium, and their order, may be quite different, or they may vanish.", "In our tests on UO₂, CeO₂ and CeF₃, the gap in r²SCAN+U was about 1 to 3 eV too narrow (against the measured gaps in Chen and Kaltsoyannis, J. Phys. Chem. C 126, 11426, 2022; Lukens et al., Chemical Science, 2023; and Itoh et al., Journal of Luminescence, 2009).", "With spin–orbit coupling a gap in r²SCAN+U is usually too narrow, so it needn't be nearer the real one than the gap without.", "r²SCAN+U can choose the wrong magnetic order, or give one to a crystal that really has none.", "With a U, an order of the f orbitals can distort a crystal far more than it really does."], "values": {"is_altermagnet": false, "largest_spin_moment_within_a_sphere_μB": 0.9}, "structure": {"cell": {"a": 8.106, "b": 13.835, "c": 4.167}, "sites": [["Tl", "2a", 0, 0, 0], ["U", "2c", 0.5, 0, 0.5], ["U", "4f", 0.25, 0.25, 0.5], ["O", "2b", 0.5, 0, 0], ["O", "4e", 0.25, 0.25, 0], ["O", "4j", 0, 0.2102, 0.5], ["O", "8q", 0.1981, 0.3937, 0.5]], "relaxed_in": "r²SCAN+U (U = 1 eV on uranium)", "starting_structure": "a calculated one from the Alexandria database"}, "ground_state": {"method": "r²SCAN+U", "program": "dft", "energy_above_hull_meV_per_atom": 36, "magnetic_order": "antiferromagnetic"}, "notes_on_the_results": {"notes": ["In the calculated order, spins are opposed in all of the U1–U1 pairs at 4.17 Å. An element's sites are numbered as they come in the structure. The real crystal's pattern can be another.", "It isn't an altermagnet, since a translation takes one spin's atoms to the other's, which makes the two spins' bands the same at every k-point. None of the orders that were searched is one.", "The remaining notes are on the crystal's structure and ground state.", "The crystal's relaxation began in space group P6/mmm with 13 atoms in the primitive cell, and didn't keep that symmetry."]}}